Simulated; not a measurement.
{"formula": "YbIr", "space_group": "Pm-3m", "property": "plasma frequency and Fermi velocity", "method": {"name": "r²SCAN", "program": "The DFT code and BoltzTraP2 26.3.1", "known_error": "In our tests on 28 metals, its plasma frequencies missed the measured ones by 13% in the median and were mostly too high, most of all in the magnets Fe and FeSn, at 1.7 and 2.6 times the measured."}, "notes": ["BoltzTraP2 interpolated the bands from 1120 irreducible k-points. The sums over the Fermi surface are at 300 K, without spin–orbit coupling. The plasma frequency is Drude's, unscreened. All electrons are taken to have one mean free path λ, which isn't calculated. Correlations that make electrons heavier are left out.", "These are the figures of the magnetic order that is given, and can change much with that order.", "The remaining notes are on the crystal's structure and ground state.", "r²SCAN binds trivalent Yb too weakly, by about 0.6 eV for each Yb atom beyond its usual error, and divalent YbCl₂ by 0.4, in our tests against measurement. It also puts Yb's filled 4f levels too high, which narrows the gap of a compound of divalent Yb or closes it.", "r²SCAN can give a metal moments that are too large, or that the real one lacks, and can choose the wrong order."], "caution": "The crystal's structure or ground state is in some doubt; see the notes after the results.", "structure": {"cell": {"a": 3.357}, "sites": [["Yb", "1a", 0, 0, 0], ["Ir", "1b", 0.5, 0.5, 0.5]], "relaxed_in": "r²SCAN", "starting_structure": "a measured one from the Crystallography Open Database"}, "values": {"plasma_frequency_eV": 5.35, "rms_fermi_velocity_1e5_m_per_s": 3.24, "resistivity_times_mean_free_path_1e-16_ohm_m2": 9.53, "spin_polarisation_of_current_percent": 51}, "ground_state": {"method": "r²SCAN", "program": "dft", "energy_above_hull_meV_per_atom": 61, "magnetic_order": "ferromagnetic"}, "notes_on_the_results": {"notes": ["The mean plasma frequency is 4.64 eV for the majority spin and 2.66 eV for the minority spin, which add in squares. In these sums the two spins have 0.19 and 1.78 states per eV and atom, with root-mean-square velocities of 9.17 and 1.70 × 10⁵ m/s. With one relaxation time, the current's spin polarisation is 51%, in favour of the majority spin.", "The remaining notes are on the crystal's structure and ground state.", "Spin–orbit coupling takes the ground state's density of states at the Fermi level from 1.67 to 4.16 per eV per atom. So large a change may come from a sharp peak, and is then unreliable.", "Spin–orbit coupling takes the ground state's largest spin moment from 0.63 to 0.43 μB."]}, "run_times": {"this_property": ["r²SCAN single point with band energies, 7 runs (2 atoms, 5,488 k-points, spin-polarised): from 35 s (bands at 440 k-points) to 67 s (bands at 1,120 k-points) on 4 vCPUs (AMD EPYC), summing to 5.3 min.", "BoltzTraP2, band interpolation and Boltzmann transport, 4 runs (2 atoms, 11 bands): from 21 s (204 irreducible k-points) to 34 s (1,120 irreducible k-points) on 4 vCPUs (Intel Xeon), summing to 1.7 min.", "Together these used 28 vCPU-minutes."]}}